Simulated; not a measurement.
{"formula": "Y5PtIn4", "space_group": "P4/mmm", "property": "magnetic ground state among collinear orders", "method": {"name": "r²SCAN", "program": "dft", "known_error": "On metals with no moment on V to Ni or in an f shell in our tests, it told rightly whether a magnet has a net moment or is an antiferromagnet in 4 of 7, gave moments to 7 of 18 that have no magnetic order, and made weak magnets' moments several times too large. Its competing phases and elements may have used any of our builds. Put on one zero, their energies agreed within 0.13 meV per atom in nine of ten, but about one magnetic run in fifty ended in another state."}, "notes": ["The moments are spins alone, and a site's is that within a sphere whose radius is about 0.4 of its atom's shortest bond.", "A label such as Y1 counts that element's sites, in the structure's order.", "The values with spin–orbit coupling rest on a further run, with no atom moved and the spins started along c. All the others leave it out."], "caution": "Some of these results are doubtful; see the notes after them.", "values": {"magnetic_order": "ferrimagnetic", "kind_of_order_is_decided_in_this_method": false, "net_moment_μB_per_formula_unit": 0.16, "magnetisation_T": 0.007, "site_moments_μB": {"Y1": -0.19, "Y2": 0.17}, "spin_polarisation_at_fermi_level_percent": -1, "with_spin_orbit": {"sizes_of_spin_moments_μB": {"Y": {"from": 0.01, "to": 0.19}}, "net_spin_moment_μB_per_formula_unit": 0.12}, "without_it_on_the_same_k_points": {"sizes_of_spin_moments_μB": {"Y": {"from": 0.01, "to": 0.19}}, "net_spin_moment_μB_per_formula_unit": 0.12}, "list_of_orders": [{"order": "the ground state's order (spins opposed in none of the Y1–Y1 pairs at 3.49 Å, all of the Y1–Y2 pairs at 4.36 Å and none of the Y2–Y2 pairs at 12.19 Å)", "energy_meV_per_magnetic_atom": -3.4}, {"order": "spins opposed in none of the Y1–Y1 pairs at 3.49 Å, all of the Y1–Y2 pairs at 4.36 Å and all of the Y2–Y2 pairs at 12.19 Å", "energy_meV_per_magnetic_atom": -3.3}, {"order": "parallel spins", "energy_meV_per_magnetic_atom": 0}]}, "structure": {"cell": {"a": 3.511, "c": 20.637}, "sites": [["Y", "1a", 0, 0, 0], ["Y", "2g", 0, 0, 0.2086], ["Y", "2g", 0, 0, 0.4181], ["Pt", "1d", 0.5, 0.5, 0.5], ["In", "2h", 0.5, 0.5, 0.1042], ["In", "2h", 0.5, 0.5, 0.3116]], "relaxed_in": "r²SCAN", "starting_structure": "a calculated one from the Alexandria database"}, "ground_state": {"method": "r²SCAN", "program": "dft", "energy_above_hull_meV_per_atom": 48}, "notes_on_the_results": {"notes": ["By their coarse meshes of k-points, the list's energies can be several meV off.", "The polarisation is averaged over about 0.1 eV, and is negative since it favours the minority spin.", "The magnetic order is undecided, since the lowest states are too close to rank with confidence. One of them has a net moment of 0.6 μB per formula unit, and the values are for another. Spins are parallel out to 3.51 Å, and opposed in all of the Y1–Y2 pairs at 4.31 Å and in none of the Y1–Y1 pairs at 4.97 Å. DFT often gives a metal weak moments that the real one lacks, so this one's may not be real.", "This is the lowest state found from 14 collinear starts. The list's distances and energies, per magnetic atom, are from rougher runs with fewer k-points, on the structure relaxed from parallel spins. With the two compared states relaxed and with the full k-points, this state lies 3.0 meV per magnetic atom below parallel spins. The list leaves out further states, from +0.7 up. The atoms that count as magnetic here are 3/5 of the Y."]}}